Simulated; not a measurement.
{"formula": "Sr2Ag2TeSeF2", "space_group": "P4mm", "property": "effective masses", "method": {"name": "r²SCAN without spin–orbit coupling or phonons, as the bare bands' conductivity masses, averaged over each edge's carriers at 300 K", "program": "The DFT code and BoltzTraP2 26.3.1", "known_error": "In our tests against HSE06 with spin–orbit coupling, r²SCAN's mean masses were 8% off for the electrons of 12 semiconductors and 13% off for the holes of nine, which were mostly too light."}, "notes": ["A carrier's mass is the harmonic mean over directions.", "The distance to the next band is the least at one k-point, among the states within 0.1 eV of the edge.", "Spin–orbit coupling on its heavy atoms can change the masses markedly.", "Spin–orbit coupling splits a degenerate valence top, and can make the holes' density-of-states mass lighter.", "Values are capped at 50 mₑ. A heavier mass is only rough, and the interpolation's noise can make it far too light.", "The remaining notes are on the crystal's structure and ground state.", "r²SCAN puts Cu's and Ag's filled d levels too high, so such a compound's gap is typically 0.6 to 1.1 eV too narrow, and can close.", "With spin–orbit coupling a gap in r²SCAN is usually too narrow, so it needn't be nearer the real one than the gap without."], "values": {"electron_mass_mₑ": 0.31, "electron_masses_by_direction_mₑ": {"in the ab plane": 0.28, "along c": 0.38}, "electron_density_of_states_mass_mₑ": 0.3, "effective_density_of_conduction_states_at_300_K_per_cm3": 4.1e+18, "conduction_bottom_at": "Γ", "distance_to_the_next_conduction_band_eV": 1.81, "hole_mass_mₑ": 0.74, "hole_masses_by_direction_mₑ": {"in the ab plane": 0.49, "along c": "over 50"}, "hole_density_of_states_mass_mₑ": 4.3, "effective_density_of_valence_states_at_300_K_per_cm3": 2.2e+20, "valence_top_at": "Γ", "distance_to_the_next_valence_band_eV": 0.0}, "structure": {"cell": {"a": 4.245, "c": 9.521}, "sites": [["Ag", "2c", 0.5, 0, 0], ["Sr", "1a", 0, 0, 0.3356], ["Sr", "1b", 0.5, 0.5, 0.6172], ["Te", "1a", 0, 0, 0.794], ["Se", "1b", 0.5, 0.5, 0.1902], ["F", "2c", 0.5, 0, 0.4791]], "relaxed_in": "r²SCAN", "starting_structure": "a calculated one from the Open Quantum Materials Database"}, "ground_state": {"method": "r²SCAN", "program": "dft", "energy_above_hull_meV_per_atom": 17, "magnetic_order": "none"}, "notes_on_the_results": {"notes": ["Holes, whose edge lies at Γ: 0.49 mₑ in the ab plane and 100 along c, with a harmonic mean of 0.74. Their density-of-states mass, with all bands and valleys, is 4.28 mₑ. Two bands meet at the edge, to within 5 meV."]}, "run_times": {"this_property": ["r²SCAN single point with band energies, 3 runs (8 atoms, 64 k-points): from 8 s (bands at 1 k-point) to 29 s (bands at 120 k-points) on 4 vCPUs (AMD EPYC), summing to 48 s.", "r²SCAN single point with band energies, 4 runs (8 atoms, 64 k-points): from 10 s to 14 s (both of those: bands at 320 k-points) on 16 vCPUs (AMD EPYC), summing to 47 s.", "BoltzTraP2, band interpolation and Boltzmann transport (8 atoms, 3 bands, 632 irreducible k-points): 14 s on 4 vCPUs (Intel Xeon).", "Together these used 17 vCPU-minutes."]}}